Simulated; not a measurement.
{"formula": "GeAs4Se8", "space_group": "F-43m", "property": "piezoelectric response", "method": {"name": "r²SCAN+rVV10, from the Berry phases and stresses of strained cells, the Born charges and the vibrations at Γ, at 0 K, with the response to a field in r²SCAN", "program": "dft", "known_error": "In our tests of r²SCAN on three crystals like wurtzite, d₃₃ was 2 to 20% from the measured one, and a soft crystal's coefficients, or those whose electrons' and atoms' parts largely cancel, can be much further off."}, "notes": ["The coefficients are the independent ones of one domain, in Voigt's notation, with x along a and y in the plane of a and b. e is for a held strain, and d for a free crystal."], "caution": "The crystal's structure or ground state is in some doubt; see the notes after the results.", "values": {"largest_longitudinal_e_C_per_m2": 0.3, "largest_longitudinal_d_pC_per_N": 13.4, "largest_shear_d_pC_per_N": 23.2, "size_of_hydrostatic_d_pC_per_N": 0.0, "largest_longitudinal_g_mV_m_per_N": 50.1, "largest_thickness_coupling_k2_percent": 0.6, "largest_shear_thickness_coupling_k2_percent": 2.2, "largest_clamped_film_e31f_C_per_m2": 0.33, "largest_harvesting_figure_GPa": 0.4, "e_C_per_m2": {"e14": -0.26}, "d_pC_per_N": {"d14": -23.2}, "elastic_constants_GPa": {"C11": 43.3, "C12": 38.6, "C44": 11.2}}, "structure": {"cell": {"a": 10.975}, "sites": [["Ge", "4a", 0, 0, 0], ["As", "16e", 0.3858, 0.3858, 0.3858], ["Se", "16e", 0.1243, 0.1243, 0.1243], ["Se", "16e", 0.6191, 0.6191, 0.6191]], "relaxed_in": "r²SCAN+rVV10", "starting_structure": "a calculated one from the Open Quantum Materials Database"}, "ground_state": {"method": "r²SCAN+rVV10", "program": "dft", "energy_above_hull_meV_per_atom": 47, "magnetic_order": "none"}, "notes_on_the_results": {"notes": ["The longitudinal e is largest in size along [111], at −0.30 C/m². Of that, −0.31 comes from the electrons with the atoms held, and +0.01 from the atoms' shifts.", "A plate's most nearly longitudinal thickness vibration has a coupling k² of up to 0.6%, with the plate's normal along [111]. Along it, the static permittivity with the cell held is 29.5, and the stiffness against stretching is 55 GPa. A shear thickness vibration's k² is up to 2.2%, with the normal along [110]. Its motion is along (x, y, z) = (0.00, 0.00, 1.00), with an e of 0.26 C/m² in size and a stiffness at zero field of 11.2 GPa. The static permittivity along that normal is 29.5.", "In a film that its substrate holds in the plane, the transverse coefficient e₃₁,f, which is the charge on its faces for a stretch in the plane, is up to 0.33 C/m² in size, with the film's normal along (x, y, z) = (0.59, 0.59, 0.54). With that normal, e₃₁,f is +0.33 C/m² for a stretch along (x, y, z) = (0.71, −0.71, 0.00), against +0.32 for one across that. Of the +0.33, +0.34 comes from the electrons with the atoms held, and −0.01 from the atoms' shifts. The harvesting figure e₃₁,f²/ε is up to 0.4 GPa, with the normal along (x, y, z) = (0.59, 0.59, 0.54), where the film's relative permittivity is 29.7.", "In size, the largest longitudinal d is 13.4 pC/N, along [111]. The largest voltage coefficient g of a plate with electrodes on its faces, which is d over the free crystal's permittivity, both along its normal, is 50.1 mV m/N, along [111]. The largest shear coefficient of any cut is 23.2 pC/N in size, with the field along [001], and the shear in the plane normal to the field. The crystal isn't polar, so an equal pressure on all sides gives no polarisation.", "The remaining notes are on the crystal's structure and ground state.", "At its size, the gap in r²SCAN+rVV10 is typically 20 to 40% too narrow, by our tests, and can be under half the real one."]}, "run_times": {"this_property": ["r²SCAN+rVV10 finite-difference Γ-point phonons with their ground state (13 atoms, 4×4×4 k-mesh): 44 s on 16 vCPUs (AMD EPYC).", "r²SCAN DFPT permittivity and Born charges with their ground state (13 atoms, 4×4×4 k-mesh, 6×6×6 k-mesh for the density and further k-points of its own for the field's response): 45 s on 16 vCPUs (AMD EPYC).", "r²SCAN+rVV10 single point with Berry-phase polarisation, 3 runs (13 atoms, 5×5×5 k-mesh): 72 s to 2.2 min each on 4 vCPUs (Intel Xeon), summing to 5.4 min.", "Together these used 45 vCPU-minutes."]}}